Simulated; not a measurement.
{"step": "NH* + O* → OH* + N*", "face": "tetragonal MoSi₂(112)", "about": "Part of a network of reactions for the thermal atomic layer deposition of MoSi2 on itself. The slab was cut from the crystal at rev-vdW-DF2's lattice (a = 3.215, c = 7.867 Å), and is 8.3 Å thick, with its lowest 57% of atoms held and Si outermost. In rev-vdW-DF2 it had the lowest surface energy of 19 endings of 9 low-index faces that aren't polar, each in its smallest cell, at chemical potentials midway between those of the film's equilibria with its two neighbouring solids. In rev-vdW-DF2's tests of this slab with Cl, CO and an adatom, a finer k-mesh than the energies' moved an energy of adsorption by up to 0.02 eV (1.8%), a wider cell (where the site was the same) by 0.03 eV (2.3%), and more held layers by 0.09 eV (7.4%), where the percentages are of those energies' mean size. Its outer atoms shift off their symmetric places, in patterns that lie within 0.02 eV a cell of one another. The film is taken to be this form of the crystal, though it may grow in another, or be amorphous.", "method": "Plane-wave PAW DFT in our DFT code. rev-vdW-DF2 made the structures and vibrations, from starts that learned potentials proposed, and r²SCAN+rVV10, optB88-vdW and RPBE are single points on those structures. optB88-vdW is close kin to rev-vdW-DF2, so their agreement shows little, and RPBE has no dispersion, so it binds large fragments too weakly. A star marks what is adsorbed. Each fragment is alone in its cell on a clean face, where a film that grows is crowded and rough. Energies are electronic, with no zero-point energy unless they say so. The slab is Mo24Si60, with its lowest 48 atoms held, in a cell of 1.24 nm² by 25 Å, with a dipole correction. Its k-mesh is 2×2 shifted for structures and 3×3 for energies, which are extrapolated from a Gaussian smearing of 0.2 eV. Each energy had a search for lower electronic states. rev-vdW-DF2's also tested for a magnet, and the other methods have spin only where it found one. Wavenumbers are with the slab held still, so by the reduced mass the stretch of a bond to one of its atoms is too low, by up to about half where that atom is much the lighter. Reactants and products are each at their lowest found, and apart, from runs that aren't among those timed here. Atoms count as bonded within 1.22 times the sum of their covalent radii plus 0.1 Å, and hollows of different stacking aren't told apart.", "search": "The learned potential PET-MAD began 18 scans and 40 guesses with the bonds half made, and refined the lowest, which it also tried at 24 other places. Another learned potential climbed from 32 copies of the lowest tops. DFT tried 2 of the lowest paths, and a lower one may exist. Moves between sites and conformers are taken to be faster than the step. One calculator jumped between all these structures, which is the likely cause of any warning on its trajectory's energy.", "known_errors": ["Against 15 barriers of small molecules on Ru, Rh, Ir and NiAl, derived from measurements (three are those of functionals that match molecular beams, one of them RPBE), the mean absolute error was 0.41 eV (46% of the mean size) in rev-vdW-DF2, 0.50 (55%) in r²SCAN+rVV10, 0.35 (39%) in optB88-vdW and 0.16 (18%) in RPBE. On average rev-vdW-DF2 put the 7 from the gas 0.56 eV (77%) too low, the 5 splittings on the surface 0.29 eV (31%) too low and the 3 recombinations 0.28 eV (22%) too high. In rev-vdW-DF2, 29 differences between them of over 0.2 eV (0.87 on average) were 58% off, and 86% had the right sign. So rev-vdW-DF2 missed our pass mark (0.2 eV and 25%, with differences under 50% off and 85% right in sign). RPBE met it. Trends between faces are barely tested. No measured case had a halogen, a precursor or a large ligand, or was on Mo or a silicide.", "A random 162 steps were searched again on PET-MAD alone, about three times as hard and from another seed. In rev-vdW-DF2 its top was over 0.1 eV lower (about 14% of a typical barrier) in 24, and that much higher in 11. Only 10 of the lower ones were converged saddles that lead to the products, and those were at most 0.5 eV lower.", "As a test of the program alone, VASP made r²SCAN+rVV10 single points on the same structures for 1099 steps of smaller fragments without spin. Its barriers differed from our DFT code's by a mean 0.004 eV (0.6% of their mean size), and by at most 0.03."], "outcome": "The top is a saddle that was converged on DFT's forces, with a negative curvature along its mode. DFT relaxations from its two sides gave the structures before and after it. Those could stop at 0.05 eV/Å, so either may be a shelf and no true minimum.", "top_above_the_reactants_eV": {"rev-vdW-DF2": 0.71, "r²SCAN+rVV10": 0.74, "optB88-vdW": 0.74, "RPBE": 0.55, "range": "0.19 eV, 28% of their mean size (0.03 eV without RPBE)"}, "reaction_energy_eV": {"rev-vdW-DF2": 0.05, "r²SCAN+rVV10": -0.01, "optB88-vdW": 0.07, "RPBE": -0.22, "range": "0.29 eV, of values near zero (0.08 eV without RPBE)", "signs": "differ, but only by RPBE's"}, "rates": {"about": "By transition-state theory, at kT/h over the highest in free energy of the top and the two sides, with no tunnelling, diffusion or count of equivalent paths. Where two fragments meet, a constant is per site, and is to be multiplied by both coverages. The adsorbate's atoms vibrate harmonically on a rigid slab, with imaginary modes and those under 50 cm⁻¹ raised to that, which understates the entropy of what is loosely bound.", "°C": [200, 300, 400], "forward": {"rev-vdW-DF2_zero_point_change_to_the_top_eV": -0.14, "rev-vdW-DF2_prefactor_over_the_top_at_300_°C_per_s": "1.3e+13", "log10_rate_constant_per_s": {"rev-vdW-DF2": [7.0, 8.1, 8.9], "r²SCAN+rVV10": [6.6, 7.8, 8.6], "optB88-vdW": [6.6, 7.8, 8.6], "RPBE": [8.7, 9.5, 10.1], "range": [2.1, 1.7, 1.5], "range_without_RPBE": [0.4, 0.3, 0.3]}}, "backward": {"rev-vdW-DF2_zero_point_change_to_the_top_eV": -0.11, "rev-vdW-DF2_prefactor_over_the_top_at_300_°C_per_s": "2.1e+12", "log10_rate_constant_per_s": {"rev-vdW-DF2": [6.5, 7.5, 8.2], "r²SCAN+rVV10": [5.4, 6.6, 7.5], "optB88-vdW": [6.3, 7.3, 8.1], "RPBE": [5.3, 6.5, 7.4], "range": [1.2, 1.0, 0.8], "range_without_RPBE": [1.1, 0.9, 0.7]}}}, "in_rev-vdW-DF2": {"apart": {"NH*": "N to 1 Mo and 2 Si", "O*": "O to 1 Mo and 2 Si", "N*": "N to 1 Mo and 2 Si", "OH*": "O to 1 Si"}, "along_the_path": {"before": {"eV_against_the_top_on_the_structures_mesh": -0.2, "parting_N1–H2_Å": 1.03, "forming_H2–O3_Å": 2.44, "bonded": "N to 1 Mo and 2 Si; O to 1 Si"}, "top": {"eV_against_the_top_on_the_structures_mesh": 0.0, "parting_N1–H2_Å": 1.24, "forming_H2–O3_Å": 1.36, "bonded": "N to 1 Mo and 2 Si; O to 1 Si"}, "after": {"eV_against_the_top_on_the_structures_mesh": -0.72, "parting_N1–H2_Å": 2.9, "forming_H2–O3_Å": 0.97, "bonded": "N to 1 Mo and 2 Si; O to 1 Si"}}, "at_the_top": {"bonds_to_the_slab_Å": {"N1–Si(s)": [1.77, 1.81], "N1–Mo(s)": [2.27], "O3–Si(s)": [1.6]}, "own_bonds_Å": {"N1–H2": 1.24}, "bader_charge_e": -2.79, "bader_charges_e": {"N1": -1.92, "H2": 0.54, "O3": -1.41}, "work_function_eV": {"clean": 4.58, "with_it": 5.0}, "d_band_centre_of_the_bonded_atoms_when_clean_eV": -0.28, "largest_move_of_a_slab_atom_Å": 0.68, "wavenumbers_cm-1": "1157i 154 292 407 612 673 786 1234 1361", "structure_Å": "N1 0.00 0.00 0.55; H2 -0.59 -0.85 1.24; O3 -1.33 -1.93 1.62; Mo(s) 0.02 -1.36 -1.26; Si(s) -0.93 1.15 -0.42; Si(s) 1.75 0.10 0.11; Si(s) -1.76 -2.53 0.20"}}, "doubts": ["Some of these results are doubtful; see the notes after them."], "notes_on_the_results": {"doubts": ["N* moves distant atoms of the slab by up to 0.46 Å, so its energy may include a change of the face itself."]}, "run_times": ["a search for a fragment's poses with the learned potential PET-MAD (86 atoms): 92 s on 16 vCPUs (AMD EPYC).", "a search for a step's saddles with the learned potential PET-MAD (87 atoms): 479 s on 16 vCPUs (AMD EPYC).", "rev-vdW-DF2 search for a saddle and its ends in our DFT code, with the learned potential PET-MAD choosing the steps (87 atoms): 508 s on 16 vCPUs (AMD EPYC).", "rev-vdW-DF2 relaxation of a slab in our DFT code (84 atoms): 23 s on 16 vCPUs (AMD EPYC).", "rev-vdW-DF2 single point on a slab in our DFT code, with a search for lower electronic states, 3 runs (84 to 87 atoms): 16 to 264 s each on 16 vCPUs (AMD EPYC).", "r²SCAN+rVV10 single point on a slab in our DFT code, with a search for lower electronic states, 2 runs (84 to 87 atoms): 92 to 153 s each on 16 vCPUs (AMD EPYC).", "optB88-vdW single point on a slab in our DFT code, with a search for lower electronic states, 2 runs (84 to 87 atoms): 29 to 59 s each on 16 vCPUs (AMD EPYC).", "RPBE single point on a slab in our DFT code, with a search for lower electronic states, 2 runs (84 to 87 atoms): 33 to 41 s each on 16 vCPUs (AMD EPYC).", "searches for saddles and their ends with a learned potential, and not DFT (87 atoms): 28 s on one shared H100.", "rev-vdW-DF2 force constants of an adsorbate by finite differences in our DFT code (87 atoms): 302 s on 16 vCPUs (AMD EPYC)."]}